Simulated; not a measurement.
{"what": "The passage of one Nb atom through monolayer 1T-PtSe₂ with one Se vacancy in the upper face.", "series": ["Metals through monolayer 1T-PtSe₂ with one Se vacancy in the upper face (the metal changes)", "Nb through openings in monolayer 1T-PtSe₂ (the opening changes)", "Nb through sheets with one chalcogen vacancy in the upper face (the sheet changes)"], "method": "Plane-wave PAW DFT in our DFT code, with a smooth cutoff about 570 eV, Gaussian smearing of 0.01 eV, a dipole correction and a search for lower electronic states at each minimum and top. Structures, and every value that names no other method, are from r²SCAN+rVV10 on Γ alone, at its own lattice constant. The values of HSE06+rVV10, rev-vdW-DF2, RPBE are single points at those structures, and not their own minima or saddles. HSE06's rVV10 has our DFT code's own fitted damping. RPBE has no dispersion. Each value under energies includes the change that r²SCAN+rVV10 gave on a Γ-centred 3×3 k-mesh. The periodic cell is neutral, with one guest, and the sheet free-standing, with no substrate, metal film or field. Energies are static, with no zero-point or thermal terms, and with collinear spin and no spin–orbit coupling.", "search": "The learned potential PET-MAD-S 1.6 proposed the structures: it dropped the atom on up to ten spots of each face (or of one, where they're alike) and put it at 16 random places in the sheet, all within 2.7 Å of the defect's middle, and relaxed 10 ways through, of which 1 had its minima relaxed in DFT. The minima and tops given here were then relaxed in r²SCAN+rVV10, with every atom free and the cell fixed, the tops by a climbing elastic band. The atom was also dropped into the widest channel in r²SCAN+rVV10 itself. The path is the lowest over all those hops, which may be joined through copies by symmetry. Hops that looked far lower than the highest weren't climbed. No path was tried on which the atom stays behind in place of one of the sheet's, so a lower route may exist.", "lab_check": "The barriers are unchecked, as we found no measured one for a metal's passage through a known opening. Against related measurements, mostly on supported sheets or bulk crystals, r²SCAN+rVV10 missed two of our marks. Taking a top under the free atom's energy plus 0.3 eV as passable, it gave 4 of 5 reported outcomes (3 of them inferred with DFT's help), but not the only one that was blocked, Au at bilayer silica. For K on graphene it gave a binding 46% (0.46 eV) stronger, and a height just over 7% lower, than those on graphite, against marks of 25% and 7%. It met our marks on 6 bond lengths in graphene's holes (1.2% off on average; 4 are EXAFS fits of N-doped carbon powders) and on adatoms' sites and magnetism (5 of 6 right, but not Co's site).", "known_errors": "The search can miss a lower path or minimum. A second one, with other random starts and twice the effort, moved 5 of 58 random cases' barriers by over 0.1 eV: one down by 0.4 eV (53%), and four up by 8 to 14%. Another learned potential led DFT to a barrier over 0.1 eV lower in 2 of 27 (by 4 to 5%), and to such a deeper minimum in 1 of 28 (by 7% of its binding). Cells about twice as large moved 10 barriers by 0.05 eV on average (1.5% of their mean, but 45% of the smallest), and their binding energies by up to 7%, though the cases that depend most on the k-mesh weren't among them. In 4 cases VASP, on the same structures, differed by up to 0.02 eV in the barrier (at most 8%) and up to 0.13 eV in the binding energy (29% of that one).", "definitions": "A minimum counts if the guest has pulled none of the sheet's atoms from its place and lies within 3.5 Å of the defect's axis, or else only where no other was found. A landing is the lowest such one that an atom dropped from that side relaxed into, which can lie within the sheet, or at which the proposed paths stopped at over 1.8 Å from the middle on that side, if the way from there has the same top. A barrier is the path's top over that landing, so it leaves out the energy to get away again afterwards. The binding energy is the free atom's and the empty sheet's, less that of the deepest minimum that counts, which needn't lie on the path. A height is over the sheet's middle plane, as that lies about the atom. The solid metal is bcc Nb.", "empty_sheet": {"cell": "Pt16Se31", "unstrained_lattice_constant_A": 3.684, "faces_are_alike": false, "widest_straight_channel_radius_to_the_nuclei_A": 2.09, "cell_moment_muB": {"r²SCAN+rVV10": 0.0, "HSE06+rVV10": 0.0, "rev-vdW-DF2": 0.0, "RPBE": 0.0}, "highest_filled_and_lowest_empty_level_from_the_upper_vacuum_eV": {"r²SCAN+rVV10": [-5.75, -4.65], "HSE06+rVV10": [-5.93, -4.52]}, "about": "This is the lowest form that was found from starts near the plain cut. One whose atoms have hopped to other sites could be lower.", "largest_move_as_the_opening_relaxed_A": 0.09}, "free_atom_moment_muB": {"r²SCAN+rVV10": 5.0, "HSE06+rVV10": 5.0, "rev-vdW-DF2": 5.0, "RPBE": 5.0}, "outcome": "On the way from below the atom meets a trap, out of which it has to climb about 1.2 eV in r²SCAN+rVV10, more than the barrier from that side. In r²SCAN+rVV10 the cell's moment is 1 μB at the upper landing and 5 at the top, so the barrier assumes that the spin changes freely on the way.", "energies": {"barrier_from_above_eV": {"r²SCAN+rVV10": 3.23, "HSE06+rVV10": 3.29, "rev-vdW-DF2": 2.87, "RPBE": 2.66}, "barrier_from_below_eV": {"r²SCAN+rVV10": 0.11, "HSE06+rVV10": 0.11, "rev-vdW-DF2": 0.04, "RPBE": 0.07}, "binding_energy_eV": {"r²SCAN+rVV10": 6.42, "HSE06+rVV10": 6.5, "rev-vdW-DF2": 6.49, "RPBE": 5.34}, "top_over_the_free_atom_eV": {"r²SCAN+rVV10": -3.19, "HSE06+rVV10": -3.21, "rev-vdW-DF2": -3.62, "RPBE": -2.67}, "deepest_minimum_over_the_solid_metal_eV": {"r²SCAN+rVV10": 0.35}, "top_over_the_solid_metal_eV": {"r²SCAN+rVV10": 3.57}}, "agreement": {"barrier_from_above": "The 4 functionals span 0.63 eV (20% of r²SCAN+rVV10's value), and agree on the sign.", "binding_energy": "The 4 functionals span 1.16 eV (18% of r²SCAN+rVV10's value), and agree on the sign.", "top_over_the_free_atom": "The 4 functionals span 0.95 eV (30% of r²SCAN+rVV10's value), and agree on the sign."}, "rates": {"about": "log₁₀ of the passages a second of an atom at the upper landing, by Arrhenius's law with an assumed, and not calculated, attempt frequency of 10¹³ per second. It leaves out getting away on the far side, and the atom's leaving by easier ways.", "at_100_C": {"r²SCAN+rVV10": -30.6, "HSE06+rVV10": -31.4, "rev-vdW-DF2": -25.8, "RPBE": -22.9, "spread_in_decades": 8.5}, "at_400_C": {"r²SCAN+rVV10": -11.2, "HSE06+rVV10": -11.6, "rev-vdW-DF2": -8.5, "RPBE": -6.9, "spread_in_decades": 4.7}}, "landing_from_above": {"height_A": 1.11, "nearest_neighbours_A": {"Pt": [2.46, 2.46, 2.46]}, "guest_hirshfeld_moment_muB": 0.97, "guest_bader_charge_e": 1.37, "largest_move_of_a_sheet_atom_A": 0.22, "cell_moment_muB": {"r²SCAN+rVV10": 1.0, "HSE06+rVV10": 1.0, "rev-vdW-DF2": 1.0, "RPBE": 1.0}, "highest_filled_and_lowest_empty_level_from_the_upper_vacuum_eV": {"r²SCAN+rVV10": [-5.36, -4.27], "HSE06+rVV10": [-5.88, -4.07]}}, "landing_from_below": {"height_A": -2.25, "nearest_neighbours_A": {"Se": [2.42, 2.43, 2.43], "Pt": [3.02, 3.02, 3.02]}, "guest_hirshfeld_moment_muB": 1.91, "guest_bader_charge_e": 1.15, "largest_move_of_a_sheet_atom_A": 0.22, "cell_moment_muB": {"r²SCAN+rVV10": 5.0, "HSE06+rVV10": 5.0, "rev-vdW-DF2": 3.0, "RPBE": 5.0}, "highest_filled_and_lowest_empty_level_from_the_upper_vacuum_eV": {"r²SCAN+rVV10": [-5.06, -4.84], "HSE06+rVV10": [-5.24, -4.69]}}, "top_of_the_path": {"height_A": -2.11, "nearest_neighbours_A": {"Se": [2.39, 2.43, 2.43], "Pt": [2.9, 2.97, 2.98]}, "guest_hirshfeld_moment_muB": 1.65, "guest_bader_charge_e": 1.23, "largest_move_of_a_sheet_atom_A": 0.46, "cell_moment_muB": {"r²SCAN+rVV10": 5.0, "HSE06+rVV10": 5.0, "rev-vdW-DF2": 3.0, "RPBE": 3.0}, "highest_filled_and_lowest_empty_level_from_the_upper_vacuum_eV": {"r²SCAN+rVV10": [-5.04, -4.78], "HSE06+rVV10": [-5.25, -4.67]}, "energy_of_bending_the_sheet_alone_eV": 1.08}, "lower_minimum_with_an_atom_of_the_sheet_out_of_its_place": {"under_the_deepest_that_counts_eV": 1.25, "height_A": -0.17, "from_the_axis_A": 2.34, "nearest_neighbours_A": {"Pt": [2.48], "Se": [2.51, 2.54, 2.59, 2.73, 2.81]}, "sheet_bonds_opened": ["Pt–Se from 2.47 to 3.36 Å", "Pt–Se from 2.50 to 3.63 Å", "Pt–Se from 2.52 to 5.03 Å", "Pt–Se from 2.47 to 3.45 Å", "Pt–Se from 2.50 to 3.54 Å"], "sheet_bonds_made": ["Pt–Pt from 3.62 to 2.58 Å", "Pt–Pt from 3.62 to 2.57 Å"]}, "path": {"about": "From above to below, in r²SCAN+rVV10, without the finer mesh. Energies count from the landing from above, and the images' include the smearing's entropy.", "steps": [{"minimum_eV": 0.0, "height_A": 1.11, "nearest_neighbours_A": {"Pt": [2.46, 2.46, 2.46]}}, {"hop": "climbed", "top_eV": 1.24, "images_height_A": [1.11, 0.54, 0.15, 0.07, 0.07, -0.2], "images_eV": [0.0, 1.24, 0.78, 0.28, 0.36, 0.02], "images_cell_moment_muB": [1.0, 1.0, 1.0, 1.0, 1.0, 1.0], "its_dips_relaxed": [{"minimum_eV": 0.15, "height_A": 0.09, "nearest_neighbours_A": {"Pt": [2.43, 2.55, 2.55], "Se": [2.57, 2.58]}}]}, {"minimum_eV": 0.02, "height_A": -0.2, "nearest_neighbours_A": {"Pt": [2.37, 3.1, 3.11], "Se": [2.48, 2.48, 2.69]}}, {"hop": "climbed", "top_eV": 3.1, "images_height_A": [-0.2, 0.19, -0.01, -0.39, -1.36, -2.11, -2.18], "images_eV": [0.02, 0.19, 0.52, 1.12, 2.24, 3.1, 3.05], "images_cell_moment_muB": [1.0, 1.0, 1.0, 1.0, 1.0, 5.0, 5.0]}, {"minimum_eV": 3.04, "height_A": -2.25, "nearest_neighbours_A": {"Se": [2.42, 2.43, 2.43], "Pt": [3.02, 3.02, 3.02]}}], "crosses_this_far_from_the_axis_A": 0.6}, "structures": {"about": "Cartesian positions in Å, from r²SCAN+rVV10, of the guest and of 24 of the sheet's atoms about its way.", "cell": [[14.737, 0.0, 0.0], [-7.368, 12.763, 0.0], [0.0, 0.0, 17.0]], "empty": ["Pt -1.81 1.04 -0.08", "Se -1.84 -1.06 -1.37", "Se -1.80 3.12 1.31", "Se -3.71 2.14 -1.32", "Pt 1.83 -5.30 0.03", "Pt 0.00 -2.09 -0.08", "Se 1.81 -3.12 1.31", "Se 0.00 -4.29 -1.31", "Pt 1.81 1.04 -0.08", "Se 3.61 0.00 1.31", "Se 1.84 -1.06 -1.37", "Pt 0.00 4.24 -0.02", "Se 1.80 3.13 1.31", "Se 0.00 2.12 -1.37", "Pt 3.67 -2.12 -0.02", "Se 3.67 -4.26 -1.32", "Pt 5.50 1.06 0.03", "Se 5.52 -1.05 -1.32", "Se 3.71 2.14 -1.32", "Se -3.61 0.00 1.31", "Pt -1.83 -5.30 0.03", "Pt -3.67 -2.12 -0.02", "Se -1.81 -3.12 1.31", "Se -3.67 -4.26 -1.32"], "landing_from_above": ["Nb 0.00 0.00 1.07", "Pt -1.89 1.09 -0.08", "Se -1.85 -1.07 -1.36", "Se -1.83 3.16 1.32", "Se -3.87 2.23 -1.44", "Pt 1.84 -5.33 0.02", "Pt 0.00 -2.18 -0.08", "Se 1.82 -3.16 1.32", "Se 0.00 -4.47 -1.43", "Pt 1.89 1.09 -0.08", "Se 3.65 0.00 1.32", "Se 1.85 -1.07 -1.36", "Pt 0.00 4.26 0.00", "Se 1.83 3.16 1.32", "Se 0.00 2.14 -1.36", "Pt 3.69 -2.13 0.00", "Se 3.68 -4.26 -1.31", "Pt 5.54 1.07 0.02", "Se 5.53 -1.06 -1.31", "Se 3.87 2.23 -1.43", "Se -3.65 0.00 1.32", "Pt -1.84 -5.33 0.02", "Pt -3.69 -2.13 0.00", "Se -1.82 -3.16 1.32", "Se -3.68 -4.26 -1.31"], "landing_from_below": ["Nb 0.00 -0.01 -2.41", "Pt -1.84 1.04 -0.26", "Se -1.96 -1.13 -1.52", "Se -1.83 3.05 1.25", "Se -3.87 2.24 -1.43", "Pt 1.83 -5.31 0.04", "Pt 0.00 -2.13 -0.26", "Se 1.75 -3.10 1.27", "Se 0.00 -4.40 -1.38", "Pt 1.84 1.04 -0.26", "Se 3.57 0.05 1.25", "Se 1.96 -1.13 -1.52", "Pt 0.00 4.28 0.06", "Se 1.83 3.05 1.25", "Se 0.00 2.23 -1.51", "Pt 3.72 -2.15 0.06", "Se 3.72 -4.27 -1.26", "Pt 5.53 1.07 0.02", "Se 5.56 -1.08 -1.26", "Se 3.87 2.24 -1.43", "Se -3.57 0.05 1.25", "Pt -1.83 -5.31 0.04", "Pt -3.72 -2.14 0.06", "Se -1.75 -3.10 1.27", "Se -3.71 -4.27 -1.26"], "top_of_the_path": ["Nb 0.04 -0.08 -2.27", "Pt -1.83 1.03 -0.23", "Se -1.97 -1.17 -1.45", "Se -1.83 3.05 1.26", "Se -3.88 2.23 -1.43", "Pt 1.83 -5.32 0.03", "Pt -0.03 -2.16 -0.24", "Se 1.73 -3.10 1.23", "Se -0.01 -4.44 -1.40", "Pt 1.87 1.09 -0.26", "Se 3.57 0.05 1.24", "Se 2.16 -1.00 -1.69", "Pt 0.00 4.28 0.05", "Se 1.84 3.06 1.26", "Se 0.00 2.21 -1.47", "Pt 3.69 -2.14 0.02", "Se 3.69 -4.28 -1.28", "Pt 5.53 1.08 0.02", "Se 5.56 -1.07 -1.28", "Se 3.94 2.29 -1.46", "Se -3.58 0.05 1.29", "Pt -1.83 -5.30 0.06", "Pt -3.74 -2.16 0.10", "Se -1.79 -3.14 1.33", "Se -3.72 -4.27 -1.23"]}, "run_times": ["relaxation with r²SCAN+rVV10 in our DFT code (3 atoms): 9 s on 8 vCPUs (AMD EPYC).", "starting structures, relaxed by the learned potential PET-MAD-S 1.6 (47 atoms): 26 s on 4 vCPUs (AMD EPYC).", "r²SCAN+rVV10 relaxations in our DFT code, with searches for lower electronic states, 23 runs (47 to 48 atoms): 102 to 909 s each on 16 vCPUs (AMD EPYC, AMD EPYC 9755, AMD EPYC 9R45, Intel Xeon, Intel Xeon 6975P-C, Intel Xeon Platinum 8488C).", "a search for resting places and paths, by the learned potential PET-MAD-S 1.6 (48 atoms): 567 s on 8 vCPUs (Intel Xeon).", "r²SCAN+rVV10 climbing elastic band in our DFT code, with a search for lower electronic states at its top, 2 runs (48 atoms): 2,826 to 3,623 s each on 16 vCPUs (Intel Xeon).", "single points in our DFT code, with searches for lower electronic states, by r²SCAN+rVV10, rev-vdW-DF2, RPBE, 5 runs (1 to 48 atoms): 139 to 2,662 s each on 16 vCPUs (AMD EPYC, Intel Xeon).", "HSE06+rVV10 single point in our DFT code, started from r²SCAN+rVV10's, with searches for lower electronic states, 3 runs (48 atoms): 37 to 55 s each on one H100.", "single points in our DFT code, with searches for lower electronic states, by r²SCAN+rVV10 (47 atoms): 391 s on 16 vCPUs (Intel Xeon).", "HSE06+rVV10 single point in our DFT code, started from r²SCAN+rVV10's, with searches for lower electronic states, 2 runs (1 to 47 atoms): 42 to 48 s each on one H200.", "r²SCAN+rVV10 relaxation of the solid metal in our DFT code (1 atoms): 19 s on 8 vCPUs (Intel Xeon)."]}